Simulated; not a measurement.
{"material": "amorphous Hf₀.₆Nb₀.₄O₂.₂ on monolayer MoS₂", "family": "amorphous insulators on monolayer channels", "design": {"channel": "MoS2", "host": "Hf", "guest": "Nb", "share": 0.4, "nitrogen": 0}, "what": "one cell of amorphous Hf₀.₆Nb₀.₄O₂.₂", "formula": "Hf18Nb12O66", "method": "Quenched from the melt with the learned potential PET-MAD, which also gave the vibrations, and relaxed with its cell in r²SCAN (our DFT code). The gap with vibrations is from one snapshot, so its difference from the gap at rest is noisy. A gap is at Γ. It passes over one filled level for every 20 anions, and up to as many empty ones that are spread over fewer than ten atoms. The optical permittivity is from r²SCAN in VASP.", "check_against_measurements": {"summary": "This method failed its check, against 20 barriers for holes by photoemission on MoS₂ and WS₂ of one or more layers. A change of insulator was 1.31 eV off (root mean square), where 0.5 was allowed and predicting no change gives 1.28. The values were 1.0 eV off, and the worst, one each of TiO₂ and ZnO, 2.5 eV. Three changes of channel on silica were 0.95 eV off, against 0.57. Six conduction edges by internal photoemission were from 0.4 eV too low to 1.4 eV too high. These figures are from before hydrogen was tethered to the anions in the melt. The channel's gap, which the barrier for electrons subtracts, is unchecked, as are the density, the permittivity and the bonds.", "properties": {}}, "caveats": ["By our own rule, a cell is partly crystallised if its cations' strongest Bragg peak is over half a perfect crystal's. Glassy ones have 0.15 to 0.4 of it, and some lie between.", "The hybrid's gaps of these glasses can miss those of real films by about 2 eV either way. Silica's is 9.9 eV against a measured 8.9 (Afanas'ev and Stesmans, 2000)."], "quench_ps": 13.8, "partly_crystallised": false, "density_g_cm3": 6.495, "optical_permittivity_zz": 4.059, "gap_ev": {"r2scan": 3.925, "hse06": 5.009, "dielectric_dependent_pbe0": 5.744, "dielectric_dependent_pbe0_with_vibrations": 5.262}, "cations": {"Hf": {"anions_around": 6.111, "median_bond_angstrom": 2.089}, "Nb": {"anions_around": 5.5, "median_bond_angstrom": 1.966}}, "largest_force_left_ev_angstrom": 0.057, "structure_from_learned_potential": {"lattice_angstrom": [[11.092, 0.0, 0.0], [0.0, 11.092, 0.0], [0.0, 0.0, 11.092]], "sites_fractional": [["Hf", 0.2169, 0.7182, 0.9976], ["O", 0.5606, 0.4747, 0.9919], ["O", 0.9439, 0.4835, 0.4041], ["O", 0.4627, 0.1308, 0.4063], ["Hf", 0.9719, 0.8787, 0.6867], ["Nb", 0.644, 0.6901, 0.4958], ["Nb", 0.2492, 0.2185, 0.9689], ["Hf", 0.0028, 0.3724, 0.7533], ["O", 0.8602, 0.8775, 0.8296], ["O", 0.6752, 0.1018, 0.8238], ["O", 0.8868, 0.6956, 0.028], ["Nb", 0.4637, 0.1803, 0.6082], ["O", 0.7777, 0.6632, 0.3915], ["O", 0.9089, 0.475, 0.6509], ["O", 0.6767, 0.0712, 0.3121], ["Nb", 0.6338, 0.4124, 0.1309], ["Nb", 0.0549, 0.0963, 0.2222], ["O", 0.2938, 0.3045, 0.2172], ["Hf", 0.9063, 0.6036, 0.5309], ["O", 0.0432, 0.2199, 0.3674], ["O", 0.1375, 0.173, 0.0894], ["O", 0.255, 0.589, 0.2897], ["O", 0.4545, 0.9014, 0.8626], ["O", 0.9008, 0.1746, 0.1903], ["O", 0.0931, 0.9965, 0.5763], ["Hf", 0.3941, 0.4776, 0.9235], ["O", 0.5122, 0.7548, 0.3592], ["O", 0.695, 0.8678, 0.4451], ["Nb", 0.1994, 0.6396, 0.6923], ["Hf", 0.1577, 0.1173, 0.7244], ["Hf", 0.9303, 0.8702, 0.006], ["O", 0.2885, 0.6339, 0.8516], ["O", 0.9288, 0.7995, 0.5246], ["O", 0.4806, 0.2053, 0.7656], ["Hf", 0.8572, 0.8434, 0.3534], ["Hf", 0.5487, 0.1664, 0.9384], ["O", 0.4125, 0.2972, 0.9533], ["Hf", 0.645, 0.2346, 0.3838], ["O", 0.3893, 0.9053, 0.4932], ["O", 0.811, 0.9006, 0.1774], ["Hf", 0.2386, 0.9888, 0.4635], ["O", 0.1087, 0.6072, 0.0846], ["O", 0.8201, 0.2335, 0.4494], ["O", 0.0933, 0.8282, 0.9499], ["O", 0.2825, 0.819, 0.6859], ["O", 0.0377, 0.9547, 0.1453], ["Nb", 0.1318, 0.6851, 0.364], ["O", 0.548, 0.7647, 0.1004], ["O", 0.278, 0.0904, 0.8648], ["O", 0.228, 0.4025, 0.9891], ["O", 0.3899, 0.1126, 0.0701], ["O", 0.9877, 0.7203, 0.2902], ["Nb", 0.8379, 0.0816, 0.8143], ["O", 0.1406, 0.2618, 0.8382], ["Nb", 0.4389, 0.8805, 0.6903], ["Hf", 0.4622, 0.9098, 0.0534], ["O", 0.7877, 0.4815, 0.1045], ["O", 0.0261, 0.4209, 0.1771], ["O", 0.8846, 0.2393, 0.8106], ["O", 0.5325, 0.0191, 0.6139], ["O", 0.9578, 0.0, 0.3695], ["O", 0.3255, 0.5961, 0.5729], ["O", 0.6077, 0.0209, 0.0386], ["O", 0.8574, 0.0338, 0.6399], ["O", 0.0317, 0.0201, 0.7988], ["Nb", 0.4375, 0.474, 0.59], ["O", 0.747, 0.6562, 0.6181], ["Hf", 0.4479, 0.6717, 0.2106], ["Hf", 0.2085, 0.4572, 0.16], ["Hf", 0.5357, 0.9438, 0.3923], ["O", 0.2991, 0.1004, 0.6036], ["Hf", 0.7529, 0.0684, 0.1405], ["O", 0.5615, 0.5362, 0.4896], ["O", 0.3474, 0.5716, 0.0782], ["O", 0.463, 0.4783, 0.7529], ["Nb", 0.9407, 0.5405, 0.0532], ["O", 0.7323, 0.354, 0.2803], ["O", 0.8573, 0.0446, 0.9874], ["Nb", 0.3894, 0.1639, 0.2408], ["O", 0.5435, 0.5204, 0.2257], ["O", 0.5267, 0.2691, 0.2342], ["O", 0.1923, 0.8335, 0.3804], ["O", 0.2305, 0.0817, 0.3071], ["O", 0.1012, 0.6282, 0.5184], ["O", 0.5883, 0.2828, 0.5474], ["Hf", 0.9515, 0.128, 0.5076], ["O", 0.5352, 0.7617, 0.6349], ["O", 0.3608, 0.3303, 0.5596], ["Hf", 0.9151, 0.3411, 0.3116], ["O", 0.9644, 0.4688, 0.9109], ["O", 0.3185, 0.8071, 0.1127], ["O", 0.153, 0.485, 0.7212], ["O", 0.4569, 0.9783, 0.2338], ["O", 0.0462, 0.2326, 0.6271], ["O", 0.6643, 0.2496, 0.0472], ["O", 0.0552, 0.7199, 0.724]]}, "structure_after_r2scan": {"lattice_angstrom": [[11.306, -0.01, -0.023], [-0.01, 11.052, 0.161], [-0.023, 0.161, 11.018]], "sites_fractional": [["Hf", 0.2175, 0.7204, 0.0055], ["O", 0.5526, 0.4755, 0.9898], ["O", 0.9412, 0.4861, 0.3932], ["O", 0.4675, 0.129, 0.4052], ["Hf", 0.9662, 0.8808, 0.6892], ["Nb", 0.6415, 0.686, 0.4952], ["Nb", 0.2539, 0.2159, 0.9686], ["Hf", 0.0153, 0.3731, 0.751], ["O", 0.8604, 0.88, 0.834], ["O", 0.6822, 0.12, 0.824], ["O", 0.8929, 0.6975, 0.0311], ["Nb", 0.4629, 0.1794, 0.6048], ["O", 0.7711, 0.6649, 0.3876], ["O", 0.9163, 0.4668, 0.6439], ["O", 0.6773, 0.0695, 0.3091], ["Nb", 0.6386, 0.417, 0.1247], ["Nb", 0.0569, 0.098, 0.2254], ["O", 0.2947, 0.2995, 0.2187], ["Hf", 0.8988, 0.5983, 0.5249], ["O", 0.0426, 0.2252, 0.3644], ["O", 0.1413, 0.1743, 0.0921], ["O", 0.2349, 0.5681, 0.3003], ["O", 0.4548, 0.9011, 0.8586], ["O", 0.9023, 0.1735, 0.1891], ["O", 0.0917, 0.9923, 0.5806], ["Hf", 0.3859, 0.4814, 0.9255], ["O", 0.5132, 0.7543, 0.3548], ["O", 0.6921, 0.8651, 0.4485], ["Nb", 0.1975, 0.6494, 0.6947], ["Hf", 0.1599, 0.1114, 0.727], ["Hf", 0.9333, 0.8732, 0.0094], ["O", 0.2843, 0.6424, 0.8576], ["O", 0.9138, 0.7959, 0.536], ["O", 0.4771, 0.2007, 0.7636], ["Hf", 0.8545, 0.8469, 0.3581], ["Hf", 0.5536, 0.1754, 0.9362], ["O", 0.41, 0.2989, 0.9455], ["Hf", 0.647, 0.2313, 0.3809], ["O", 0.3945, 0.9047, 0.4915], ["O", 0.8112, 0.9026, 0.1801], ["Hf", 0.2376, 0.9751, 0.4705], ["O", 0.108, 0.6055, 0.087], ["O", 0.8216, 0.2301, 0.4441], ["O", 0.0961, 0.833, 0.9629], ["O", 0.2848, 0.8206, 0.6769], ["O", 0.0354, 0.9577, 0.1512], ["Nb", 0.1274, 0.6751, 0.3729], ["O", 0.5534, 0.7712, 0.0951], ["O", 0.2714, 0.0806, 0.8729], ["O", 0.2273, 0.4024, 0.9898], ["O", 0.3915, 0.1146, 0.068], ["O", 0.9853, 0.725, 0.3054], ["Nb", 0.8412, 0.0888, 0.814], ["O", 0.1534, 0.262, 0.8319], ["Nb", 0.4427, 0.8787, 0.6852], ["Hf", 0.4627, 0.9153, 0.0469], ["O", 0.7908, 0.4797, 0.0926], ["O", 0.0221, 0.4144, 0.1686], ["O", 0.8974, 0.2426, 0.8153], ["O", 0.5336, 0.0162, 0.6164], ["O", 0.9586, 0.0004, 0.3752], ["O", 0.309, 0.6053, 0.5604], ["O", 0.6074, 0.0261, 0.0363], ["O", 0.8593, 0.0403, 0.6409], ["O", 0.0293, 0.0219, 0.8031], ["Nb", 0.4194, 0.4837, 0.5857], ["O", 0.7398, 0.6328, 0.6147], ["Hf", 0.4578, 0.6736, 0.2035], ["Hf", 0.2029, 0.4502, 0.1625], ["Hf", 0.5368, 0.9411, 0.3895], ["O", 0.301, 0.0915, 0.6058], ["Hf", 0.7543, 0.071, 0.1378], ["O", 0.5471, 0.5369, 0.4904], ["O", 0.3441, 0.569, 0.0873], ["O", 0.4443, 0.4869, 0.7496], ["Nb", 0.9443, 0.5398, 0.0463], ["O", 0.7307, 0.3548, 0.2771], ["O", 0.8571, 0.0465, 0.9881], ["Nb", 0.3928, 0.1619, 0.2417], ["O", 0.555, 0.5244, 0.2228], ["O", 0.5261, 0.2682, 0.2288], ["O", 0.1988, 0.8197, 0.3875], ["O", 0.2291, 0.0749, 0.3156], ["O", 0.0862, 0.6305, 0.5312], ["O", 0.5942, 0.2693, 0.5469], ["Hf", 0.9562, 0.132, 0.5073], ["O", 0.5368, 0.7577, 0.6337], ["O", 0.3649, 0.3303, 0.554], ["Hf", 0.9111, 0.3413, 0.3046], ["O", 0.9711, 0.4763, 0.9018], ["O", 0.3277, 0.806, 0.1142], ["O", 0.1599, 0.4901, 0.7258], ["O", 0.4589, 0.9805, 0.2313], ["O", 0.0526, 0.2319, 0.6259], ["O", 0.6683, 0.2546, 0.0453], ["O", 0.0631, 0.7322, 0.7366]]}, "run_times": ["r²SCAN and HSE06 on the channel in our DFT code, 2 runs (3 to 12 atoms): 8 to 30 s each on 16 vCPUs (AMD EPYC, Intel Xeon).", "melt, quench and vibrations of the glass with PET-MAD, 6 runs (96 atoms): 1,964 to 2,461 s each on 4 vCPUs (AMD EPYC).", "r²SCAN relaxation of the glass in our DFT code, 6 runs (96 atoms): 124 to 821 s each on 16 vCPUs (AMD EPYC).", "levels of the glass in our DFT code, once with HSE06 and twice with dielectric-dependent PBE0, 6 runs (96 atoms): 454 to 756 s each on 16 vCPUs (AMD EPYC, Intel Xeon).", "melt and quench of the film with PET-MAD, 16 runs (124 atoms): 992 to 2,353 s each on 4 vCPUs (AMD EPYC, Intel Xeon).", "relaxation of the sheet on the film with PET-MAD and D3, 16 runs (160 atoms): 532 to 794 s each on 4 vCPUs (AMD EPYC).", "r²SCAN+rVV10 relaxation of the stack in our DFT code, 16 runs (160 atoms): 77 to 261 s each on 16 vCPUs (AMD EPYC, Intel Xeon)."]}